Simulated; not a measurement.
{"formula": "Sc3Pd2In3", "space_group": "P-62m", "property": "orbital make-up of the electronic states", "method": {"name": "r²SCAN, with Löwdin's projections of the states", "program": "our DFT code", "known_error": "In our tests on 61 crystals, our DFT code and VASP agreed within 0.05 eV on a centre and 1 point on a share nine times in ten, but another choice of orbitals often changes a share by 10 to 60% of itself, and typically moves a centre by 0.1 eV, or by 0.3 for an early metal's d and 0.7 for a metal's p."}, "notes": ["Our DFT code projects the states on free atoms' orbitals, made orthogonal by Löwdin's method, and our own script averages over energy, so counts and shares are approximate.", "A shell's centre is the mean energy of the middle 80% of its filled states, over all its element's atoms, and its marks are the means around their 10% and 90% points. Its count includes its share of the bonds, so a formally empty shell has one too.", "Energies are from the Fermi level, and states are counted down to −12 eV, or −17 for Sc 3d, In 5s and In 5p. A shell may have gaps between its marks, so its centre is a mean and needn't be a level. Weight in a distant band can pull a mark far out, and the centre too.", "Densities of states are of both spins, and are converged to about 5%, except beside narrow peaks and in dips. Those at the Fermi level are averaged over about 0.1 eV, so beside a steep edge they take in its tail.", "The rest of the states lies in shells that aren't named, such as most elements' outer s, or in no orbital, as between the atoms. Most metals' empty p shells aren't projected on, so their neighbours' counts and shares take in part of that weight.", "The d shell of Sc is wide enough to take in part of the neighbours' states, so its weight in the filled states and at the Fermi level can be too high.", "These states are calculated without spin–orbit coupling, which would split In 5p."], "structure": {"cell": {"a": 7.452, "c": 3.374}, "sites": [["Sc", "3f", 0.4179, 0, 0], ["Pd", "2d", "1/3", "2/3", 0.5], ["In", "3g", 0.7638, 0, 0.5]], "relaxed_in": "r²SCAN", "starting_structure": "a calculated one from the Open Quantum Materials Database"}, "values": {"filled_shells": {"Sc 3d": {"electrons_per_atom": 1.8, "centre_eV": -2.06, "lower_mark_eV": -4.9, "upper_mark_eV": -0.2}, "Pd 4d": {"electrons_per_atom": 9.3, "centre_eV": -3.7, "lower_mark_eV": -4.4, "upper_mark_eV": -2.6}, "In 5s": {"electrons_per_atom": 1.2, "centre_eV": -5.82, "lower_mark_eV": -8.2, "upper_mark_eV": -2.1}, "In 5p": {"electrons_per_atom": 2.4, "centre_eV": -2.65, "lower_mark_eV": -6.3, "upper_mark_eV": -0.5}}, "states_at_the_fermi_level_per_eV_per_atom": 0.56, "mean_states_per_eV_per_atom_in_ranges_from_the_fermi_level": {"−1.5 to 0 eV": 0.54, "−0.3 to 0 eV": 0.51, "0 to 0.3 eV": 0.62, "0 to 1.5 eV": 0.62}, "shares_at_the_fermi_level_percent": {"Sc 3d": 55, "In 5p": 26, "Pd 4d": 5, "In 5s": 2, "the rest": 12}, "states_at_the_fermi_level_per_eV_per_atom_of_its_element": {"Sc 3d": 0.82, "Pd 4d": 0.1, "In 5s": 0.036, "In 5p": 0.38}}, "ground_state": {"method": "r²SCAN", "program": "our DFT code", "energy_above_hull_meV_per_atom": 1, "magnetic_order": "none"}, "notes_on_the_results": {"notes": ["Within 1.5 eV of the Fermi level the density of states, per eV and atom and averaged over about 0.1 eV, is highest (0.84) at +1.05 eV. Within 1.5 eV of the Fermi level it is lowest (0.43) at −0.70 eV."]}, "run_times": {"this_property": ["Our DFT code, r²SCAN single point with density of states (8 atoms, 396 k-points, 1,900-point k-mesh for the density of states): 66 s on 4 vCPUs (AMD EPYC)."]}}